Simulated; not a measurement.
{"title": "N₂H₄(g) + C₂H₅* → N₂H₃* + C₂H₆(g), at a surface Al atom on otherwise H-covered AlN(0001)", "sort": "exchange with a surface group", "process": "epitaxy on AlN from the vapour, or its doping, pretreatment or contamination", "equation": "N₂H₄(g) + C₂H₅* → N₂H₃* + C₂H₆(g)", "surface": "H-covered AlN(0001): the face that ends in Al. Three top atoms in four bear H, except at the reacting site. The site is two neighbouring top atoms (Al and Al), of which the first bears C₂H₅ and the second H. The step takes place at the first of those two atoms. In the equation, * marks a group on the surface.", "molecules": ["hydrazine"], "series": [{"series": "exchange with a surface group, as the reaction changes (crystal: AlN; face: (0001); cover of the other sites: H; other atom's group: H; at a surface Al atom, with one top atom in four uncovered)", "what_changes": "the reaction", "here": "N₂H₄(g) + C₂H₅* → N₂H₃* + C₂H₆(g)"}, {"series": "exchange with a surface group, as the crystal changes (reaction: N₂H₄(g) + C₂H₅* → N₂H₃* + C₂H₆(g); face: (0001); cover of the other sites: H; other atom's group: H)", "what_changes": "the crystal", "here": "AlN, at a surface Al atom, with one top atom in four uncovered"}], "method": {"slab": "The slab has 8 atomic layers, and was built at the bulk's r²SCAN+rVV10 lattice constants. Its lowest two layers are held, as is the underside's ending of H on three dangling bonds in four and BF₃ on the fourth. The top's reconstruction and cover were chosen, and weren't tested against others. For this record DFT relaxed all but the 45 held atoms of the slab's 132 (Al₄₈B₃C₂H₂₂N₄₈F₉), in a periodic cell of 10.75 by 10.75 Å at 120° (1.00 nm²) that is 27.5 Å high. Any DFT that went into making the slab beforehand, as for its lattice constants, was done in our DFT code, another plane-wave PAW code.", "dft": "Plane-wave PAW DFT in VASP 6.6.1, with a cutoff of 500 eV, a 2×2 mesh of k-points shifted from Γ by 0.5 and 0.5 of a step, Gaussian smearing of 0.02 eV and a dipole correction. Each gas is one molecule in a box, at the same cutoff. The PAW datasets are VASP's Al, B_GW, C_GW_new, F_GW_new, H_GW and N_GW_new, whose projectors are applied in real space on slabs. Structures were converged on r²SCAN+rVV10's own forces, to 0.03 eV/Å unless a doubt says otherwise, by our optimiser, in which a learned potential only chooses the next point. Each energy is then a single point from a fresh start, with its total moment held at a whole number. Where a closed shell on a slab had orbitals that polarise easily, or a narrow gap, a start with opposed moments was tried too, and a triplet if that won, if the gap was narrow or, in r²SCAN+rVV10, if one atom had filled and empty levels close together. A molecule with a small gap was tried at other total moments. Other methods began from r²SCAN+rVV10's moments, and on a slab kept an open shell's total. The lowest state is given, and that search can miss a lower one. The values in HSE06-D3(BJ), rev-vdW-DF2 and RPBE are such single points on r²SCAN+rVV10's structures, and not those methods' own minima or saddles. RPBE has no dispersion term, so can put a state that dispersion binds, as it does a large adsorbed molecule, far too high. Short launches in RPBE start each run, seed its spins, and print the charges of r²SCAN+rVV10's orbitals, which they then hold still. Their energies and forces, of which VASP can warn, aren't used.", "search": "Paths were searched with the potential PET-MAD (PET-MAD-S 1.6, learned from r²SCAN without spin), with D3(BJ) added. From 1 choice of reacting atoms it relaxed 100 poses with the bonds half made, tried to climb from 6 of them to saddles, and drove the bonds from 10 other starts, and found 16 paths, repeats included. 3 of the lowest paths were then tried in DFT. The record gives one that runs downhill from the gas if there is one, and otherwise the lowest, preferring those without side reactions. Each saddle has a negative curvature in DFT, and was followed down on both sides. A lower path, or another reaction altogether, may exist. Any barrier between the gas and the path's start wasn't searched for in DFT.", "zero_point_terms": "They are harmonic, from the vibrations of 17 atoms at and around the reacting bonds, with all the others held. Each is for r²SCAN+rVV10's own states, and needn't suit a method whose value is between others. DFT's are from central differences of 0.03 Å, which soften the turning of an X–H, so that a free H₂'s or HF's reads up to about 200i cm⁻¹. "}, "known_errors": ["This sort of step hasn't been checked against measurements. Where 17 of our saddles' energies from the gas were set against experiments, mostly for small molecules on silicon and metals, r²SCAN+rVV10 was off by 0.38 eV on average (70% of their mean size), and too low in 16. On the same structures the error was 0.30 eV (55%) in rev-vdW-DF2, 0.28 eV (51%) in RPBE. These checks, and any counts of repeated searches, are from calculations in our DFT code, another code. On our DFT code's structures for 81 cases, VASP's barriers and energies differed from that code's by a mean 0.016 eV in r²SCAN+rVV10 (1.4% of their mean size), by 0.009 eV or less in HSE06-D3(BJ) and RPBE (under 1%), and by 0.031 eV in rev-vdW-DF2 (3%). In the 38 quickest of 64 cases that were repeated whole, r²SCAN+rVV10's values differed by a median 0.013 eV (1%). But three of those searches ended with another path or site, and had values up to fourfold, or 1.5 eV, apart.", "In 94 random steps of this kind, a second search with two to four times the tries found a path more than 0.1 eV lower, or one with no barrier, in 6, where barriers averaged 1.0 eV. Six slower ones hadn't ended, and neither search can find a mechanism that wasn't among its routes.", "In our DFT code, a finer k-mesh moved barriers and reaction energies by under 0.01 eV on average (under 1%), and by 0.17 eV at most.", "Energies are electronic ones, extrapolated to no smearing, with no zero-point, thermal or entropy terms and no spin–orbit coupling. They hold for this slab and coverage, and the slab's size wasn't varied for this case."], "doubts": ["Some of these results are doubtful; see the notes after them."], "reacting_bonds": {"site_and_mechanism": "the molecule's H atom bonds to the surface group's C atom, and the rest of the molecule stays on the surface", "bonds_to_form": ["H135–C126"], "bonds_to_break": ["N134–H135", "Al6–C126"], "pairs_that_the_search_drew_together": ["N134–Al6"]}, "outcome": "One saddle was found on the path.", "values": [{"quantity": "barrier", "definition": "The energy of the saddle less that of the path's start.", "eV": {"r²SCAN+rVV10": 1.5, "HSE06-D3(BJ)": 1.63, "rev-vdW-DF2": 1.46, "RPBE": 1.6}, "agreement": "The slab's 3 methods with dispersion span 0.17 eV, or 11% of r²SCAN+rVV10's value.", "zero_point_term_to_add_eV": {"r²SCAN+rVV10": -0.14}}, {"quantity": "saddle's energy from the gas", "definition": "The energy of the saddle less that of the reactants apart. It's negative where the saddle lies below the gas's level.", "eV": {"r²SCAN+rVV10": -1.09, "HSE06-D3(BJ)": -0.94, "rev-vdW-DF2": -0.92, "RPBE": -0.01}, "agreement": "The slab's 3 methods with dispersion agree on the sign, and span 0.17 eV, or 16% of r²SCAN+rVV10's value.", "zero_point_term_to_add_eV": {"r²SCAN+rVV10": -0.05}}, {"quantity": "reverse barrier", "definition": "The energy of the saddle less that of the path's end.", "eV": {"r²SCAN+rVV10": 2.08, "HSE06-D3(BJ)": 2.13, "rev-vdW-DF2": 2.03, "RPBE": 2.24}, "agreement": "The slab's 3 methods with dispersion span 0.10 eV, or 5% of r²SCAN+rVV10's value.", "zero_point_term_to_add_eV": {"r²SCAN+rVV10": -0.14}}, {"quantity": "adsorption energy", "definition": "The energy of the path's start less that of the reactants apart. It's negative where the gas binds, before it reacts. Only places near the reacting sites were searched.", "eV": {"r²SCAN+rVV10": -2.6, "HSE06-D3(BJ)": -2.56, "rev-vdW-DF2": -2.38, "RPBE": -1.61}, "agreement": "The slab's 3 methods with dispersion agree on the sign, and span 0.22 eV, or 8% of r²SCAN+rVV10's value. RPBE, without dispersion, has the same sign as r²SCAN+rVV10.", "zero_point_term_to_add_eV": {"r²SCAN+rVV10": 0.1}}, {"quantity": "reaction energy", "definition": "The energy of the products apart less that of the reactants apart. It's negative where the step releases energy. The surface after was relaxed from this path's end, and may not be in its lowest form.", "eV": {"r²SCAN+rVV10": -2.51, "HSE06-D3(BJ)": -2.36, "rev-vdW-DF2": -2.38, "RPBE": -2.36}, "agreement": "The slab's 3 methods with dispersion agree on the sign, and span 0.15 eV, or 6% of r²SCAN+rVV10's value. RPBE, without dispersion, has the same sign as r²SCAN+rVV10.", "zero_point_term_to_add_eV": {"r²SCAN+rVV10": 0.06}}, {"quantity": "reaction energy to the lowest product found", "definition": "The same equation's energy, to the lowest product of a separate search over sites and conformers, which a learned potential proposed and DFT relaxed. No path to that product was calculated. In it Al6 is bonded to N17, N20, N16 and N134; Al10 is bonded to N22, N20, N24 and N134; N134 is bonded to H136, N133, Al6 and Al10. It's also held by Al8–N133.", "eV": null}, {"quantity": "reaction energy before anything leaves", "definition": "The energy of the path's end less that of the reactants apart.", "eV": {"r²SCAN+rVV10": -3.17, "HSE06-D3(BJ)": -3.06, "rev-vdW-DF2": -2.95, "RPBE": -2.25}, "agreement": "The slab's 3 methods with dispersion agree on the sign, and span 0.22 eV, or 7% of r²SCAN+rVV10's value. RPBE, without dispersion, has the same sign as r²SCAN+rVV10.", "zero_point_term_to_add_eV": {"r²SCAN+rVV10": 0.09}}, {"quantity": "desorption energy of what leaves", "definition": "The energy of the products apart less that of the path's end. It includes the surface's relaxation afterwards, and no barrier to it was searched for.", "eV": {"r²SCAN+rVV10": 0.67, "HSE06-D3(BJ)": 0.7, "rev-vdW-DF2": 0.57, "RPBE": -0.12}, "agreement": "The slab's 3 methods with dispersion agree on the sign, and span 0.13 eV, or 19% of r²SCAN+rVV10's value. RPBE, without dispersion, has the opposite sign to r²SCAN+rVV10.", "zero_point_term_to_add_eV": {"r²SCAN+rVV10": -0.04}}], "rate_constants": {"about": "log₁₀ of rates in s⁻¹ over one saddle at one site, by harmonic transition-state theory. Each takes its method's energies, and r²SCAN+rVV10's quantum vibrations of the atoms that the zero-point terms cover, with those under 50 cm⁻¹ raised to that. The spread is that of the methods with dispersion. It isn't the whole error, since tunnelling, other paths, anharmonic motion and the other atoms' entropy are left out. None is given where a barrier is too low for the theory, or from a molecule that the method binds by under 3kT. They haven't been checked against measurements, and aren't rates of growth or etching.", "tables": [{"of": "From the gas over the saddle. It's for a free site and an ideal gas at 1 Torr, and holds while adsorbed molecules mostly desorb again. None is given where they would mostly fill the site.", "rates": [{"celsius": 1100, "log10_per_second": {"r²SCAN+rVV10": null, "HSE06-D3(BJ)": null, "rev-vdW-DF2": 4.7, "RPBE": 1.4}}, {"celsius": 1350, "log10_per_second": {"r²SCAN+rVV10": null, "HSE06-D3(BJ)": 4.3, "rev-vdW-DF2": 4.3, "RPBE": 1.5}}, {"celsius": 1600, "log10_per_second": {"r²SCAN+rVV10": 4.4, "HSE06-D3(BJ)": 4.0, "rev-vdW-DF2": 4.0, "RPBE": 1.5}, "spread_in_decades": 0.4}]}, {"of": "From the path's start over the saddle. The molecule can desorb instead, so this doesn't rank gases by how readily they react.", "rates": [{"celsius": 1100, "log10_per_second": {"r²SCAN+rVV10": 7.5, "HSE06-D3(BJ)": 7.1, "rev-vdW-DF2": 7.7, "RPBE": 7.2}, "spread_in_decades": 0.6}, {"celsius": 1350, "log10_per_second": {"r²SCAN+rVV10": 8.3, "HSE06-D3(BJ)": 8.0, "rev-vdW-DF2": 8.5, "RPBE": 8.0}, "spread_in_decades": 0.5}, {"celsius": 1600, "log10_per_second": {"r²SCAN+rVV10": 8.9, "HSE06-D3(BJ)": 8.6, "rev-vdW-DF2": 9.0, "RPBE": 8.7}, "spread_in_decades": 0.4}]}, {"of": "Backwards from the path's end over the saddle. The molecule can desorb instead, so this doesn't rank gases by how readily they react.", "rates": [{"celsius": 1100, "log10_per_second": {"r²SCAN+rVV10": 4.7, "HSE06-D3(BJ)": 4.5, "rev-vdW-DF2": 4.8, "RPBE": null}, "spread_in_decades": 0.3}, {"celsius": 1350, "log10_per_second": {"r²SCAN+rVV10": 5.8, "HSE06-D3(BJ)": 5.6, "rev-vdW-DF2": 5.9, "RPBE": null}, "spread_in_decades": 0.3}, {"celsius": 1600, "log10_per_second": {"r²SCAN+rVV10": 6.6, "HSE06-D3(BJ)": 6.5, "rev-vdW-DF2": 6.7, "RPBE": null}, "spread_in_decades": 0.2}]}]}, "notes": ["HSE06-D3(BJ)'s exact exchange is on VASP's coarser grid (PRECFOCK = Fast). "], "states": {"about": "All of these are r²SCAN+rVV10's, unless a key names another method. An atom's number is its place in the cell, and a bonded neighbour is any atom within about 1.3 times the sum of the covalent radii, which at a saddle can be a mere contact. Energies count from the surface before the step, with any arriving gas far away. An imaginary wavenumber is from DFT's curvature along a direction that the optimiser's model gave, so its size is roughly a lower limit. Stiff vibrations are the harmonic ones above 1300 cm⁻¹, of the atoms around the reacting bonds alone. A slab's gap and edges are those of the whole thin slab at its k-points, surface states and underside included, so they aren't the material's own. Those points omit Γ, so they can overstate even the slab's gap, and serve only to compare states. Where a molecule has no bound empty level, its LUMO is a state of its box. The dipole is the whole cell's, and is positive where its positive end is on top. Bader's charges are from VASP's smooth valence density, in basins that critic2 found, and in tests lay up to 0.23 e from those of our DFT code (about 6% of Si's, and 10% of H's). ", "in_order": [{"state": "the surface before the step", "is": "a minimum", "lengths_Å": {"Al6–C126": 2.0}, "bonded_neighbours_Å": {"Al6": "N17 1.92, N16 1.92, N20 1.95, C126 2.00", "C126": "H132 1.09, H131 1.10, C127 1.54, Al6 2.00"}, "bader_charges_e": {"Al6": 2.36, "C126": -0.69}, "gap_eV": {"r²SCAN+rVV10": 3.95, "HSE06-D3(BJ)": 4.79}, "band_edges_from_the_vacuum_eV": {"r²SCAN+rVV10": {"highest_filled": -7.32, "lowest_empty": -3.37}, "HSE06-D3(BJ)": {"highest_filled": -7.87, "lowest_empty": -3.08}}, "dipole_e_Å": 0.05}, {"state": "the arriving gas", "is": "a molecule of N₂H₄", "lengths_Å": {"N134–H135": 1.01}, "stiff_vibrations_per_cm": [1331, 1667, 1681, 3417, 3431, 3526, 3533], "bonded_neighbours_Å": {"N134": "H135 1.01, H136 1.02, N133 1.44", "H135": "N134 1.01"}, "bader_charges_e": {"N134": -0.8, "H135": 0.41}, "homo_lumo_gap_eV": {"r²SCAN+rVV10": 5.73, "HSE06-D3(BJ)": 6.29}}, {"state": "the path's start", "is": "a minimum", "energy_eV": -2.6, "lengths_Å": {"H135–C126": 4.08, "N134–H135": 1.02, "Al6–C126": 2.0, "N134–Al6": 3.78}, "bonded_neighbours_Å": {"Al6": "N16 1.92, N17 1.92, N20 1.93, C126 2.00", "C126": "H132 1.09, H131 1.10, C127 1.54, Al6 2.00", "N134": "H135 1.02, H136 1.02, N133 1.44", "H135": "N134 1.02"}, "bader_charges_e": {"Al6": 2.36, "C126": -0.56, "N134": -0.8, "H135": 0.43, "sum over the atoms from the gas": -0.03}, "gap_eV": {"r²SCAN+rVV10": 4.11, "HSE06-D3(BJ)": 4.95}, "dipole_e_Å": 0.55, "other_bonds_since_the_reactants": "Al10–N133 formed"}, {"state": "the saddle", "is": "a saddle", "energy_eV": -1.09, "lengths_Å": {"H135–C126": 1.5, "N134–H135": 1.19, "Al6–C126": 2.72, "N134–Al6": 2.03}, "angles_deg": {"N134–H135–C126": 148, "Al6–C126–H135": 50}, "imaginary_wavenumber_per_cm": 1188, "bonded_neighbours_Å": {"Al6": "N17 1.91, N20 1.93, N16 1.95, N134 2.03", "C126": "H132 1.10, H131 1.10, C127 1.52", "N134": "H136 1.03, H135 1.19, N133 1.48, Al6 2.03", "H135": "N134 1.19"}, "bader_charges_e": {"Al6": 2.4, "C126": -0.39, "N134": -1.09, "H135": 0.43}, "gap_eV": {"r²SCAN+rVV10": 3.45, "HSE06-D3(BJ)": 4.21}, "dipole_e_Å": 0.57, "other_bonds_since_the_reactants": "Al10–N133 formed"}, {"state": "the path's end", "is": "a minimum", "energy_eV": -3.17, "lengths_Å": {"H135–C126": 1.09, "N134–H135": 2.65, "Al6–C126": 4.15, "N134–Al6": 1.86}, "bonded_neighbours_Å": {"Al6": "N134 1.86, N20 1.88, N17 1.89, N16 1.93", "C126": "H131 1.09, H132 1.09, H135 1.09, C127 1.52", "N134": "H136 1.01, N133 1.46, Al6 1.86", "H135": "C126 1.09"}, "bader_charges_e": {"Al6": 2.41, "C126": 0.05, "N134": -1.11, "H135": 0.05}, "gap_eV": {"r²SCAN+rVV10": 3.72, "HSE06-D3(BJ)": 4.66}, "dipole_e_Å": 0.6, "other_bonds_since_the_reactants": "Al10–N133 formed"}, {"state": "the surface after the step", "is": "a minimum", "lengths_Å": {"N134–Al6": 1.85}, "stiff_vibrations_per_cm": [1441, 1590, 3313, 3389, 3544], "bonded_neighbours_Å": {"Al6": "N134 1.85, N20 1.88, N17 1.89, N16 1.94", "N134": "H136 1.01, N133 1.46, Al6 1.85"}, "bader_charges_e": {"Al6": 2.42, "N134": -1.13}, "gap_eV": {"r²SCAN+rVV10": 3.5, "HSE06-D3(BJ)": 4.43}, "band_edges_from_the_vacuum_eV": {"r²SCAN+rVV10": {"highest_filled": -6.5, "lowest_empty": -3.0}, "HSE06-D3(BJ)": {"highest_filled": -7.13, "lowest_empty": -2.7}}, "dipole_e_Å": 0.25, "other_bonds_since_the_reactants": "Al10–N133 formed"}, {"state": "the leaving gas", "is": "a molecule of C₂H₆", "lengths_Å": {"H135–C126": 1.09}, "bonded_neighbours_Å": {"C126": "H135 1.09, H132 1.09, H131 1.09, C127 1.52", "H135": "C126 1.09"}, "bader_charges_e": {"C126": 0.05, "H135": -0.03}, "homo_lumo_gap_eV": {"r²SCAN+rVV10": 8.3, "HSE06-D3(BJ)": 8.73}}]}, "structures": {"about": "Positions in Å of the reacting groups and the atoms that hold them, with the vacuum along +z. The slab is periodic in its plane, so two bonded atoms may be printed a cell apart. The minima and saddles are r²SCAN+rVV10's.", "the path's start": "Al1 3.60 0.04 15.94; Al6 3.57 3.03 16.17; Al10 3.59 6.21 16.04; N16 4.52 1.55 15.42; N17 1.79 3.10 15.47; N20 4.45 4.63 15.53; C126 3.54 2.41 18.08; C127 3.56 0.88 18.22; H128 3.57 0.52 19.26; H129 2.64 0.40 17.84; H130 4.51 0.43 17.84; H131 4.40 2.82 18.62; H132 2.65 2.79 18.59; N133 3.73 6.50 18.00; N134 3.09 5.59 18.92; H135 3.01 6.06 19.82; H136 2.14 5.42 18.58; H137 3.45 7.48 18.15; H138 4.73 6.47 18.20", "the saddle": "Al1 3.59 0.03 15.97; Al6 3.55 3.16 16.22; Al10 3.60 6.18 15.97; N16 4.47 1.60 15.51; N17 1.78 3.10 15.50; N20 4.50 4.63 15.42; C126 3.61 1.86 18.61; C127 3.69 0.38 18.27; H128 3.74 -0.29 19.13; H129 2.75 0.02 17.79; H130 4.63 0.11 17.75; H131 4.43 2.05 19.32; H132 2.68 2.01 19.16; N133 3.67 5.75 17.89; N134 3.28 4.32 17.87; H135 3.77 3.32 18.29; H136 2.31 4.27 18.21; H137 3.05 6.27 18.51; H138 4.62 5.79 18.27", "the path's end": "Al1 3.58 0.01 15.96; Al6 3.55 3.23 16.08; Al10 3.60 6.15 16.00; N16 4.44 1.60 15.56; N17 1.77 3.10 15.44; N20 4.53 4.67 15.37; C126 3.85 0.94 19.52; C127 3.65 -0.08 18.41; H128 3.45 -1.10 18.75; H129 2.74 0.22 17.84; H130 4.60 -0.15 17.84; H131 4.67 0.61 20.17; H132 2.94 1.03 20.12; N133 3.57 5.48 17.87; N134 3.35 4.04 17.74; H135 4.12 1.92 19.12; H136 2.75 3.75 18.50; H137 2.79 5.89 18.38; H138 4.43 5.65 18.41"}, "notes_on_the_results": {"doubts": ["As the surface before the step was relaxed, Al1–C127 formed, so it may differ from its description.", "In the lowest product the cover has rearranged too: Al5–H121 formed, and Al8–H121 parted. The equation doesn't show that, and its energy includes it."]}, "run_times": ["relaxations with the learned potential PET-MAD and D3(BJ) (132 atoms): 43 s on 8 vCPUs (Intel Xeon).", "search for the step's paths with the learned potential PET-MAD and D3(BJ), 2 runs (138 atoms): 2,251 to 4,286 s each on 16 vCPUs (AMD EPYC, Intel Xeon).", "r²SCAN+rVV10 relaxation in VASP, with the learned potential PET-MAD choosing the steps, 10 runs (130 to 138 atoms): 514 to 2,108 s each on 32 vCPUs (AMD EPYC, Intel Xeon).", "r²SCAN+rVV10 single point in VASP, after a rough start in RPBE, 13 runs (130 to 138 atoms): 301 to 557 s each on 32 vCPUs (AMD EPYC, Intel Xeon).", "r²SCAN+rVV10 relaxation of a molecule in VASP, with the learned potential PET-MAD choosing the steps, 2 runs (6 to 8 atoms): 102 to 156 s each on 8 vCPUs (AMD EPYC, Intel Xeon).", "r²SCAN+rVV10 single point of a molecule in VASP, after a rough start in RPBE, 2 runs (6 to 8 atoms): 101 to 120 s each on 8 vCPUs (AMD EPYC, Intel Xeon).", "r²SCAN+rVV10 search for saddles and their ends in VASP, with the learned potential PET-MAD choosing the steps (138 atoms): 12,483 s on 32 vCPUs (AMD EPYC).", "rev-vdW-DF2 single point of a molecule in VASP, after a rough start in RPBE, 2 runs (6 to 8 atoms): 33 to 41 s each on 8 vCPUs (AMD EPYC, Intel Xeon).", "RPBE single point of a molecule in VASP, after a rough start in RPBE, 2 runs (6 to 8 atoms): 20 to 25 s each on 8 vCPUs (AMD EPYC, Intel Xeon).", "HSE06-D3(BJ) single point of a molecule in VASP, after a rough start in RPBE, 2 runs (6 to 8 atoms): 23 to 34 s each on 8 vCPUs (AMD EPYC, Intel Xeon).", "rev-vdW-DF2 single point in VASP, after a rough start in RPBE, 6 runs (130 to 138 atoms): 346 to 581 s each on 16 vCPUs (AMD EPYC, Intel Xeon).", "RPBE single point in VASP, after a rough start in RPBE, 6 runs (130 to 138 atoms): 273 to 401 s each on 16 vCPUs (AMD EPYC, Intel Xeon).", "HSE06-D3(BJ) single point in VASP, after a rough start in RPBE, 6 runs (130 to 138 atoms): 1,445 to 2,695 s each on 32 vCPUs (AMD EPYC, Intel Xeon).", "r²SCAN+rVV10 force constants by finite differences in VASP, 5 runs (130 to 138 atoms): 5,790 to 24,725 s each on 32 vCPUs (AMD EPYC).", "r²SCAN+rVV10 force constants by finite differences in VASP, 2 runs (6 to 8 atoms): 893 to 1,226 s each on 8 vCPUs (AMD EPYC, Intel Xeon).", "search for the lowest product with the learned potential PET-MAD and D3(BJ), 2 runs (138 atoms): 298 to 453 s each on 16 vCPUs (AMD EPYC, Intel Xeon)."]}